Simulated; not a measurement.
{"what": "The least recoil energy that knocks RuO off a surface, as in sputtering and in the ion step of plasma atomic layer etching", "surface": "bare Ru(10-10), then modified (added O: 1 in the cell, or 1.1 per nm²)", "kick": "It's given to the group RuO, led by its Ru, with ligands that it shared with its neighbours, along the outward normal. All its atoms get the same velocity, whereas a real collision usually hits one. Of a recoil of the Ru alone, only 86% would be the motion of the group as a whole, so its threshold could be quite different.", "series": "Other records change the material, its ending, the modifier, its coverage, the kicked atoms or the angle.", "method": "Born–Oppenheimer molecular dynamics in plane-wave PAW DFT, with r²SCAN in VASP, a cutoff of 400 eV and no dipole correction. It has a shifted 2×2 mesh, Gaussian smearing of 0.2 eV, whose free energy it follows, and the PAW files O and Ru.", "search": "The kicked atoms are given one common velocity, and the rest start still, at 0 K. Velocity Verlet moves them on VASP's forces, with no thermostat and a time step that keeps each move under about 0.1 Å. As bonds stretch, the electrons are solved again from spin-polarised starts, and a lower state is taken. A trial near the threshold then goes back to about where that state became the lower. The energy that it still gains is added to the outward motion of the kicked atoms and their ligands. A trial ends once the leading atom has turned back, or has come clear, with whatever it carries, by 2.5 Å more than the covalent radii's sum and at least 4 Å, or by 0.8 Å less once it's over the whole slab and pulled by under 0.2 eV/Å. One that does neither in 1.6 ps or 700 steps, or that nears the slab's next image, counts as not leaving. One that is clear counts as leaving if it has energy to spare. That is its kinetic energy along the normal, less the binding that remains and the numerical drift of the total energy, of which a hot molecule, or one with atoms that weren't kicked, is charged only its rise's share. The binding comes from the slab and the fragment calculated apart, each neutral and as it stands. Kicks are tried until one that takes it off and one that doesn't lie within 6%. That assumes that a stronger kick never does less, which can fail where the atom runs into others or can take them with it.", "limits": "This is one site and one direction, and counts only the first flight. What leaves is taken to be neutral, and the electrons stay in their lowest state that was found. Their total spin is free to change, which a real flight may be too quick for, and would then cost more. There are no vibrations, which would spread the threshold, and no spin–orbit coupling, which would lower it for a heavy open-shell atom. It isn't the ion energy at which sputtering begins, since an ion passes on only part of its energy, and that has to be turned outwards.", "check_against_measurements": "Three thresholds in r²SCAN were checked against electron-beam damage. A threshold's largest part is the energy to free an atom, which was checked by 24 elements' cohesive energies, without zero-point or spin–orbit terms. In r²SCAN those are a mean of 0.36 eV (6%) off, and the differences between elements 0.51 eV (25%), of which 94% have the right sign. The three thresholds meet the marks that were set beforehand, but those differences miss theirs, of 20%, so a comparison between elemental solids is rough. Ru's own cohesive energy is 6.36 eV, 5.7% under the measured one (Kittel, 2005). Its bonds to other elements weren't checked.", "slab": "Ru₆₄O, over 92 Å². The slab was cut from the bulk crystal, with 8 atomic layers. The lowest 2 are held at the bulk's places. The modified layer is the lowest, in r²SCAN+rVV10 in our DFT code, of those that learned potentials proposed after 6,792 trial structures. A plasma leaves a layer that is less ordered, and often thicker. Its lattice is r²SCAN+rVV10's, from our DFT code. Its free atoms were relaxed in r²SCAN in VASP, to a largest force of 0.03 eV/Å.", "threshold_in_r²SCAN": {"no_threshold": "The search was stopped unfinished, for want of computing time. A kick of 10.06 eV took the Ru off, as RuO. The threshold may be much lower."}, "doubts": ["Some of these results are doubtful; see the notes after them."], "the_kicked_atoms": {"about": "In r²SCAN, before the kick. Bonds are judged by distance, up to 1.25 times the covalent radii's sum, but none is counted between a compound's cations, and only one for an H on a non-metal. Bader's charges scatter by about 0.1 e between like atoms.", "kicked_mass_Da": 117.1, "depth_of_the_Ru_under_the_highest_atom_Å": 1.04, "bonds_to_the_rest_Å": {"Ru–Ru": [2.6, 2.62, 2.62, 2.65, 2.67, 2.68, 2.68, 2.7], "O–Ru": [2.02, 2.04]}, "bonds_within_the_group_Å": {"Ru–O": [2.01]}, "Bader_charges_e": {"the_kicked_Ru": 0.21, "the_whole_group": -0.63, "mean_of_the_atoms_that_hold_it": {"Ru": 0.06}}, "the_slab's_moment_μB": 7.27}, "frozen_removal_energy": {"about": "The energy to take the kicked atoms far away with every atom frozen, theirs and the slab's, as single points on the r²SCAN structure. The slab and the free atoms are each neutral, and each the lowest that a few starting spins led to. The other methods start from r²SCAN's electronic states, and only rVV10 has long-range dispersion. Nothing relaxes, so it's more than a desorption energy.", "eV": {"r²SCAN": 9.21, "r²SCAN+rVV10": 9.7, "PBEsol": 10.56, "RPBE": 7.98}, "the_methods": "agree that it costs energy", "spread_eV": 2.58, "spread_%_of_r²SCAN's": 27.9, "moments_in_r²SCAN_μB": {"free RuO": 4, "the slab that is left": 8.72}, "note": "The slab that is left has 0.0 μB in PBEsol and 0.0 μB in RPBE."}, "trials_in_r²SCAN": [{"kick_eV": 10.06, "outcome": "RuO leaves", "after_fs": 219, "steps_calculated": 79, "highest_rise_of_the_group's_centre_Å": 4.06, "kinetic_energy_along_the_normal_eV": 0.56, "binding_that_remains_eV": 0.13, "spare_eV": 0.39, "gained_by_changes_of_spin_state_eV": 0.28, "drift_of_the_total_energy_%_of_the_kick": 0.7}, {"kick_eV": 10.71, "outcome": "RuO leaves", "after_fs": 225, "steps_calculated": 81, "highest_rise_of_the_group's_centre_Å": 4.27, "kinetic_energy_along_the_normal_eV": 0.51, "binding_that_remains_eV": 0.11, "spare_eV": 0.58, "drift_of_the_total_energy_%_of_the_kick": -2.9}, {"kick_eV": 11.3, "outcome": "Ru leaves", "kicked_atoms_that_the_Ru_left_behind": ["O"], "after_fs": 198, "steps_calculated": 72, "highest_rise_of_the_group's_centre_Å": 4.19, "kinetic_energy_along_the_normal_eV": 0.99, "binding_that_remains_eV": 0.14, "spare_eV": 0.92, "gained_by_changes_of_spin_state_eV": 0.03, "drift_of_the_total_energy_%_of_the_kick": -0.7}, {"kick_eV": 13.2, "outcome": "RuO leaves", "after_fs": 150, "steps_calculated": 69, "highest_rise_of_the_group's_centre_Å": 4.52, "kinetic_energy_along_the_normal_eV": 2.77, "binding_that_remains_eV": 0.12, "spare_eV": 2.66, "gained_by_changes_of_spin_state_eV": 0.05, "drift_of_the_total_energy_%_of_the_kick": 0.0}], "tests_of_the_method": {"The frozen removal energy in r²SCAN on a shifted 3×4 mesh": {"eV": 9.15, "difference_eV": -0.06, "difference_%": -0.7}}, "structure": {"about": "In Å, with atoms counted from 0.", "cell": [[10.788, 0.0, 0.0], [0.0, 8.504, 0.0], [0.0, 0.0, 22.7]], "symbols": ["Ru", "Ru", "Ru", "Ru", "Ru", "Ru", "Ru", "Ru", "Ru", "Ru", "Ru", "Ru", "Ru", "Ru", "Ru", "Ru", "Ru", "Ru", "Ru", "Ru", "Ru", "Ru", "Ru", "Ru", "Ru", "Ru", "Ru", "Ru", "Ru", "Ru", "Ru", "Ru", "Ru", "Ru", "Ru", "Ru", "Ru", "Ru", "Ru", "Ru", "Ru", "Ru", "Ru", "Ru", "Ru", "Ru", "Ru", "Ru", "Ru", "Ru", "Ru", "Ru", "Ru", "Ru", "Ru", "Ru", "Ru", "Ru", "Ru", "Ru", "Ru", "Ru", "Ru", "Ru", "O"], "positions": [[2.697, 1.063, 2.0], [2.697, 5.315, 2.0], [5.394, 1.063, 2.0], [5.394, 5.315, 2.0], [8.091, 1.063, 2.0], [8.091, 5.315, 2.0], [0.0, 1.063, 2.0], [0.0, 5.315, 2.0], [4.045, 3.189, 2.779], [4.045, 7.441, 2.779], [6.742, 3.189, 2.779], [6.742, 7.441, 2.779], [9.44, 3.189, 2.779], [9.44, 7.441, 2.779], [1.348, 3.189, 2.779], [1.348, 7.441, 2.779], [4.045, 1.064, 4.277], [4.045, 5.319, 4.279], [6.744, 1.065, 4.277], [6.736, 5.316, 4.27], [9.44, 1.061, 4.276], [9.439, 5.315, 4.273], [1.346, 1.064, 4.277], [1.356, 5.316, 4.27], [5.391, 3.19, 5.052], [5.393, 7.442, 5.051], [8.095, 3.197, 5.054], [8.092, 7.442, 5.052], [-0.002, 3.193, 5.056], [-0.001, 7.438, 5.054], [2.7, 3.192, 5.049], [2.698, 7.445, 5.049], [5.392, 1.066, 6.668], [5.396, 5.32, 6.668], [8.09, 1.061, 6.666], [8.098, 5.306, 6.684], [0.001, 1.064, 6.669], [-0.006, 5.308, 6.685], [2.699, 1.061, 6.666], [2.694, 5.315, 6.666], [6.744, 3.189, 7.432], [6.745, 7.45, 7.43], [9.439, 3.172, 7.405], [9.439, 7.415, 7.447], [1.346, 3.188, 7.433], [1.345, 7.448, 7.43], [4.045, 3.194, 7.433], [4.045, 7.447, 7.434], [6.732, 1.079, 8.981], [6.723, 5.333, 8.964], [9.439, 1.042, 8.96], [9.44, 5.298, 8.999], [1.363, 1.078, 8.981], [1.37, 5.329, 8.966], [4.044, 1.075, 8.98], [4.046, 5.31, 8.983], [8.099, 3.162, 9.709], [8.063, 7.465, 9.66], [-0.009, 3.158, 9.708], [0.027, 7.465, 9.659], [2.693, 3.194, 9.669], [2.705, 7.431, 9.657], [5.398, 3.192, 9.667], [5.384, 7.435, 9.657], [9.438, 4.246, 10.746]], "held_atoms": [0, 1, 2, 3, 4, 5, 6, 7, 8, 9, 10, 11, 12, 13, 14, 15], "kicked_atoms": [56, 64], "direction_of_the_kick": [0, 0, 1], "moves_of_over_0.2_Å_by_the_end_of_the_trial_at_10.06_eV": {"Ru 56": [1.15, -0.02, 4.34], "O 64": [-1.61, -1.33, 2.3]}}, "notes_on_the_results": {"doubts": ["r²SCAN gives this metal's slab magnetic moments, which the real one probably lacks."]}, "run_times": ["r²SCAN relaxation in VASP (65 atoms): 2,226 s on 32 vCPUs (AMD EPYC).", "single point in VASP (r²SCAN), 8 runs (63 to 65 atoms): 689 to 2,994 s each on 32 vCPUs (AMD EPYC, Intel Xeon).", "single points of a free atom or molecule in VASP, in several spin states (r²SCAN), 5 runs (1 to 2 atoms): 239 to 631 s each on 16 vCPUs (AMD EPYC, Intel Xeon).", "a leg of a r²SCAN trajectory in VASP, 21 runs (65 atoms): 1,927 to 11,077 s each on 32 vCPUs (AMD EPYC, Intel Xeon).", "single points in VASP (r²SCAN, r²SCAN+rVV10, PBEsol, RPBE), 2 runs (63 to 65 atoms): 1,154 to 2,060 s each on 32 vCPUs (AMD EPYC).", "single points of a free atom or molecule in VASP, in several spin states (r²SCAN, r²SCAN+rVV10, PBEsol, RPBE) (2 atoms): 366 s on 16 vCPUs (Intel Xeon).", "r²SCAN single point in VASP, with Bader's charges by critic2 (65 atoms): 3,087 s on 32 vCPUs (AMD EPYC)."]}